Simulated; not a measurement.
{"material": "amorphous B₆₆Ba₁₇Si₁₇ oxide", "nominal_atomic_percent": {"B": 26.4, "Ba": 6.8, "O": 60.0, "Si": 6.8}, "how_its_cells_were_made": "The learned potential PET-MAD-S 1.6 cooled 6 melts of about 99 atoms (starting temperature 2900 to 3700 K) at 78 to 100 K/ps, with its pressure corrected to DFT's, to 45% of their starting temperature, and then to 300 K in a few ps. VASP, in r²SCAN+rVV10 without spin, then relaxed each glass's atoms and volume at 0 K. Springs kept the hot anions from pairing. So fast a quench leaves more disorder than a real glass has, and the composition may really crystallise or unmix.", "cell": "Number 1 of 6. One cell's values scatter about the glass's.", "atoms_in_the_cell": {"B": 26, "Ba": 7, "O": 60, "Si": 7}, "structure": {"method": "A learned potential's quench, last relaxed in r²SCAN+rVV10 by our DFT code.", "cubic_cell_side_angstrom": 10.913, "positions_angstrom": {"B": [[5.21, 6.65, 5.11], [10.15, 10.19, 8.23], [2.18, 8.18, 7.8], [2.4, 5.9, 2.9], [7.32, 5.23, 6.73], [4.1, 5.45, 0.62], [6.12, 0.04, 10.57], [4.39, 0.94, 3.22], [0.76, 8.49, 5.85], [2.51, 6.22, 9.03], [7.14, 4.26, 1.43], [10.21, 2.91, 8.67], [5.18, 4.46, 5.88], [2.11, 9.43, 1.44], [5.8, 8.94, 5.59], [1.91, 1.32, 3.83], [3.54, 4.15, 9.49], [4.64, 2.84, 7.64], [6.79, 2.4, 10.53], [1.22, 8.15, 3.45], [10.12, 10.57, 10.56], [9.22, 1.15, 7.21], [10.01, 7.4, 4.56], [0.81, 6.15, 10.88], [7.53, 7.22, 5.25], [8.69, 8.86, 9.62]], "Ba": [[9.86, 6.44, 8.28], [7.83, 0.17, 4.57], [3.14, 10.85, 6.34], [1.92, 4.42, 5.78], [10.09, 3.64, 2.76], [8.72, 7.48, 1.58], [5.59, 7.49, 8.55]], "O": [[8.22, 5.0, 1.68], [4.37, 3.15, 8.92], [5.29, 1.62, 7.38], [2.12, 3.74, 9.39], [1.2, 9.13, 2.38], [1.41, 2.32, 0.64], [9.33, 9.07, 8.39], [6.03, 4.19, 2.28], [5.81, 9.85, 0.4], [7.01, 2.35, 9.18], [3.08, 0.6, 3.47], [7.62, 2.43, 3.39], [7.48, 9.56, 2.52], [1.42, 8.86, 4.75], [3.3, 8.69, 8.22], [4.22, 3.56, 6.56], [9.39, 2.01, 6.03], [10.53, 3.29, 9.94], [1.77, 4.83, 3.25], [9.0, 9.77, 10.65], [7.8, 0.69, 7.25], [10.1, 10.89, 7.08], [1.22, 8.93, 7.08], [3.56, 5.93, 1.91], [5.22, 8.22, 2.35], [1.77, 1.89, 5.01], [10.82, 10.62, 9.37], [6.46, 6.52, 4.59], [4.85, 2.18, 3.47], [6.37, 1.24, 0.27], [7.88, 6.48, 6.53], [7.14, 8.58, 5.6], [6.07, 3.8, 5.01], [3.03, 8.54, 0.93], [9.51, 1.81, 8.46], [10.58, 3.75, 7.61], [10.47, 0.39, 0.74], [2.07, 6.41, 10.3], [5.99, 5.14, 6.97], [0.87, 1.24, 2.87], [7.08, 3.56, 0.23], [5.21, 10.86, 2.78], [4.38, 5.56, 5.25], [5.44, 10.21, 5.65], [4.78, 6.61, 0.21], [0.8, 4.89, 0.59], [10.69, 6.94, 10.75], [3.87, 4.32, 0.01], [2.33, 7.21, 3.26], [8.16, 4.18, 6.95], [8.7, 7.22, 4.37], [3.6, 5.47, 8.75], [10.56, 7.67, 5.83], [1.78, 6.83, 7.98], [4.84, 7.88, 5.63], [10.82, 7.46, 3.47], [2.11, 10.68, 0.87], [7.93, 7.79, 9.78], [10.18, 4.47, 5.15], [6.18, 10.78, 9.2]], "Si": [[1.02, 0.89, 1.28], [1.08, 3.55, 10.59], [6.6, 1.13, 8.21], [5.99, 9.67, 2.04], [4.11, 7.51, 1.47], [6.2, 3.15, 3.54], [9.53, 3.6, 6.29]]}}, "density": {"method": "The volume that VASP's r²SCAN+rVV10 gave after the learned potential's quench.", "known_error": "It was 4% from the measured density (root mean square) in 45 oxide glasses and dense films.", "g_per_cm3": 3.07}, "thermal_conductivity": {"method": "Calculated by the harmonic theory of Allen and Feldman, in r²SCAN+rVV10 without spin, by our plane-wave PAW DFT code. That relaxed the cell's atoms again at its volume, to 0.003 eV/Å, and found its force constants by perturbation theory, at 500 eV and Γ. They were interpolated to 4×4×4 wavevectors, with the long-ranged forces of the Born charges. A mode's diffusivity sums its couplings to the others by the heat flux, and we gave that sum's delta function a Gaussian's standard deviation of 1.8 meV, which is four spacings of the lower half of the modes. The modes have Bose–Einstein statistics, and the structure is frozen at every temperature. Anharmonicity, the long free paths of sound waves, any electrons' heat and a film's interfaces are left out.", "known_error": "It usually reads low, and it failed its check on films. For about 55 bulk oxide glasses at room temperature, it gave a median 0.8 of the measured value, and 0.65 to 1.1 for eight in ten. About a quarter of those were measured as diffusivities, which we multiplied by our own heat capacities. For 19 oxide and nitride films the median was 0.8 too, but that range was 0.5 to 1.6, and it predicted the changes between one laboratory's films no better than assuming none. In–Zn and In–Ga–Zn oxides read 0.45 to 0.75, and no oxide of Hf or Zr could be checked. Other temperatures are nearly unchecked, and the cold values can be much lower still, as Si₃N₄'s was at 100 K.", "at_300_k_w_per_m_k": 0.49, "along_x_y_and_z_at_300_k_w_per_m_k": [0.481, 0.492, 0.496], "by_temperature_w_per_m_k": {"100 K": 0.286, "150 K": 0.358, "200 K": 0.412, "250 K": 0.455, "300 K": 0.49, "400 K": 0.544, "500 K": 0.582, "600 K": 0.61}}, "dielectric_response": {"method": "Perturbation theory in r²SCAN+rVV10 by our DFT code, on a shifted 2×2×2 mesh, with the ions' part from the harmonic modes at Γ. One soft mode can dominate that part in a cell.", "known_error": "These weren't themselves checked against measurements. In 356 oxide cells both constants were a median 2% above those of a method in VASP, whose static constant erred by about 25% against measured oxides. That one was 1.6 to 1.8 times too high for five of nine films with much La or Zr, and only 0.4 to 0.6 of the four highest measured constants, those of Nb₂O₅, SrTa₂O₆, LaLuO₃ and a bismuth borate.", "electronic_dielectric_constant": 2.49, "static_dielectric_constant": 6.47, "mean_born_charges_e": {"B": 2.21, "Ba": 2.63, "O": -1.64, "Si": 3.2}}, "run_times": ["r²SCAN+rVV10 relaxation, perturbation theory with a field and Allen–Feldman sums in our DFT code (100 atoms): 371 s on 16 vCPUs (AMD EPYC)."]}